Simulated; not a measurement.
{"formula": "La2IrCu", "space_group": "Amm2", "property": "electric field gradients and quadrupole couplings", "method": {"name": "r²SCAN", "program": "dft", "known_error": "These runs use's own PAW data, which differ from the ground state's."}, "notes": ["The gradients are for atoms at rest. Vzz is the tensor's principal value of largest size. A coupling is the size of eQVzz/h, for the isotope's tabulated quadrupole moment Q (Stone, IAEA, INDC(NDS)-0833, 2021). A site's number counts its element's sites in the structure's order.", "Spin–orbit coupling is left out, which can move the gradients at and beside Ir. In our tests it moved some heavy elements' by next to nothing, and Bi's in Bi₂Se₃ by over half."], "caution": "Some of these results are doubtful; see the notes after them.", "values": {"sites": {"La1": {"Vzz_1e21_V_per_m2": -1.01, "asymmetry": 0.41, "isotope": "139La", "quadrupole_coupling_size_MHz": 5.05, "highest_NQR_line_MHz": 1.06}, "La2": {"Vzz_1e21_V_per_m2": 7.54, "asymmetry": 0.6, "isotope": "139La", "quadrupole_coupling_size_MHz": 37.6, "highest_NQR_line_MHz": 7.74}, "Ir": {"Vzz_1e21_V_per_m2": -16.5, "asymmetry": 0.79, "Vzz_axis": "along a", "isotope": "191Ir", "quadrupole_coupling_size_MHz": 325, "highest_NQR_line_MHz": 179}, "Cu": {"Vzz_1e21_V_per_m2": -4.24, "asymmetry": 0.97, "isotope": "63Cu", "quadrupole_coupling_size_MHz": 22.5, "highest_NQR_line_MHz": 12.9}}}, "structure": {"cell": {"a": 4.478, "b": 4.049, "c": 10.751}, "sites": [["La", "2a", 0, 0, 0], ["La", "2b", 0.5, 0, 0.2736], ["Ir", "2a", 0, 0, 0.7156], ["Cu", "2b", 0.5, 0, 0.5664]], "relaxed_in": "r²SCAN", "starting_structure": "a calculated one from the Open Quantum Materials Database"}, "ground_state": {"method": "r²SCAN", "program": "dft", "energy_above_hull_meV_per_atom": 39, "magnetic_order": "none"}, "notes_on_the_results": {"notes": ["By Löwdin's projections in the DFT code, Ir's d orbitals hold 8.17 electrons, and dxy + dx²−y² − (dxz + dyz)/2 − dz² is +0.02, with z along the axis of Vzz. These counts move charge from anions to cations, so they compare only between sites with like neighbours, and to about 0.03 electron. A positive imbalance makes Vzz more positive, but uneven p orbitals, which aren't counted, often outweigh it.", "The gradient at Ir is less sure than the known error says.", "At La1, La2 and Cu, a coarser mesh of k-points may change the gradient by up to a quarter, or by 0.04 × 10²¹ V/m² where it is small.", "Where the asymmetry is near 1, Vzz's sign and axis say little.", "The remaining notes are on the crystal's structure and ground state.", "Another structure of this formula, one from OQMD in space group P2_1/m, lies 37 meV per atom below the crystal."]}, "run_times": {"this_property": ["r²SCAN single point with electric field gradients (4 atoms, 10,584 k-points): 1.7 min on 16 vCPUs (Intel Xeon).", "r²SCAN single point with electric field gradients on a coarser k-mesh as a check (4 atoms, 4,200 k-points): 2.6 min on 4 vCPUs (Intel Xeon).", "r²SCAN single point (4 atoms, 2,112 k-points): 96 s on 4 vCPUs (Intel Xeon).", "Together these used 43 vCPU-minutes."]}}